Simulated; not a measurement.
{"formula": "MgPd3Al6", "space_group": "P2_1/m", "property": "relaxed structure and formation energy", "method": {"name": "r²SCAN", "program": "dft", "known_error": "On alloys and other crystals with few anions or none in our tests, it missed measured formation enthalpies by 0.05 eV per atom and volumes by 1.5% on average. Its competing phases and elements may have used any of our builds. Put on one zero, their energies agreed within 0.13 meV per atom in nine of ten, but about one magnetic run in fifty ended in another state."}, "notes": ["A learned potential took the relaxation's first steps, and DFT finished it. No distortion of lower symmetry was looked for, except any that an order of spins or orbitals brings, so the crystal may be unstable against one.", "The hull is built from a list of measured and predicted phases of these elements, in the same method. Most of those were relaxed by a learned potential and then loosely by DFT, which in a few left the potential's cell as it was.", "In our tests the cohesive energies of 22 transition metals missed by 0.4 eV per atom on average, and a compound carries its elements' errors in proportion.", "The states at the Fermi level are averaged over about 0.1 eV.", "A label such as Pd1 counts that element's sites, in the structure's order.", "The formation energy is relative to hcp Mg, fcc Pd (ferromagnetic in r²SCAN, unlike the real metal; the moments lower that metal by about 10 meV per Pd atom) and fcc Al.", "Our list of phases has no other structure of this formula, so none was compared."], "structure": {"cell": {"a": 7.89, "b": 4.082, "c": 10.378, "beta": 98.86}, "sites": [["Mg", "2e", 0.0188, 0.25, 0.2752], ["Pd", "2e", 0.1266, 0.25, 0.5612], ["Pd", "2e", 0.3674, 0.25, 0.3269], ["Pd", "2e", 0.7506, 0.25, 0.0522], ["Al", "2e", 0.0662, 0.25, 0.9328], ["Al", "2e", 0.4201, 0.25, 0.0644], ["Al", "2e", 0.4459, 0.25, 0.5797], ["Al", "2e", 0.6767, 0.25, 0.2815], ["Al", "2e", 0.7353, 0.25, 0.81], ["Al", "2e", 0.7932, 0.25, 0.5584]], "relaxed_in": "r²SCAN", "before_relaxation": {"source": "a calculated one from the Alexandria database", "space_group": "P2_1/m", "cell": {"a": 7.938, "b": 4.113, "c": 10.444, "beta": 98.83}, "sites": [["Mg", "2e", 0.0181, 0.25, 0.2734], ["Pd", "2e", 0.1279, 0.25, 0.5633], ["Pd", "2e", 0.3655, 0.25, 0.328], ["Pd", "2e", 0.7488, 0.25, 0.0529], ["Al", "2e", 0.0668, 0.25, 0.9332], ["Al", "2e", 0.419, 0.25, 0.0648], ["Al", "2e", 0.4474, 0.25, 0.5806], ["Al", "2e", 0.6765, 0.25, 0.2825], ["Al", "2e", 0.7354, 0.25, 0.8105], ["Al", "2e", 0.7963, 0.25, 0.5598]]}}, "values": {"formation_energy_eV_per_atom": -0.546, "energy_above_hull_meV_per_atom": 79, "cohesive_energy_eV_per_atom": 4.1, "band_gap_eV": 0.0, "states_at_fermi_level_per_eV_per_atom": 0.27, "unenhanced_sommerfeld_coefficient_mJ_per_K2_per_mol_of_atoms": 0.64, "density_g_per_cm3": 5.08, "volume_Å3_per_atom": 16.51, "magnetic_order": "none", "dimensions_of_bonding": 3, "is_polar": false, "nearest_neighbours_Å": {"Pd–Al": 2.49, "Mg–Al": 2.71}, "neighbours": {"Mg": "7 Al at 2.71 to 3.04 Å and 5 Pd at 2.72 to 2.99 Å", "Pd1": "6 Al at 2.50 to 2.91 Å, 3 Mg (1 at 2.96 and 2 at 2.99 Å) and 2 Pd at 3.00 Å", "Pd2": "9 Al at 2.55 to 2.82 Å and 1 Mg at 2.72 Å", "Pd3": "8 Al at 2.49 to 2.95 Å and 1 Mg at 2.88 Å", "Al1": "3 Pd (2 at 2.49 and 1 at 2.95 Å), 4 Al (1 at 2.72, 2 at 2.77 and 1 at 2.91 Å) and 2 Mg at 2.97 Å", "Al2": "4 Pd (3 at 2.63 and 1 at 2.82 Å) and 6 Al at 2.79 to 2.91 Å", "Al3": "4 Pd (1 at 2.50, 1 at 2.60 and 2 at 2.61 Å) and 8 Al at 2.76 to 3.04 Å", "Al4": "4 Pd (1 at 2.54, 1 at 2.56 and 2 at 2.91 Å), 1 Mg at 2.71 Å and 4 Al (2 at 2.76, 1 at 2.79 and 1 at 2.88 Å)", "Al5": "3 Pd (1 at 2.50 and 2 at 2.55 Å), 5 Al (2 at 2.72, 2 at 2.80 and 1 at 3.04 Å) and 2 Mg at 3.04 Å", "Al6": "5 Pd (2 at 2.52, 1 at 2.63 and 2 at 2.77 Å), 5 Al at 2.72 to 2.99 Å and 2 Mg at 2.93 Å [distorted cuboctahedron]"}, "lowest_mixture_of_other_formulas": [{"formula": "Pd2Al3", "space_group": "P-3m1", "share_of_atoms": 0.625, "formation_energy_eV_per_atom": -0.804, "structure_is_from": "the Materials Project"}, {"formula": "Mg2PdAl3", "space_group": "P6_3/mmc", "share_of_atoms": 0.3, "formation_energy_eV_per_atom": -0.408, "structure_is_from": "Alexandria"}, {"formula": "Al", "share_of_atoms": 0.075}], "energy_above_that_mixture_meV_per_atom": 79}, "notes_on_the_results": {"notes": ["No lower state came from starting with parallel spins."]}, "run_times": {"relaxation_and_ground_state": ["The learned potential PET-MAD, first guess at the structure, which DFT may not use (20 atoms): 14 s on 4 vCPUs (Intel Xeon).", "r²SCAN single point (20 atoms, 30 k-points, spin-polarised): 29 s on 4 vCPUs (Intel Xeon).", "r²SCAN single point, 4 runs (20 atoms): from 6 s to 23 s (both of those: 100 k-points, spin-polarised, light settings) on 16 vCPUs, summing to 53 s.", "r²SCAN relaxation, 2 runs (20 atoms): 9 s (120 k-points, 6 steps) and 58 s (280 k-points, 7 steps) on 16 vCPUs.", "r²SCAN single point with band energies (20 atoms, 140 k-points, bands at 222 k-points): 11 s on 16 vCPUs (AMD EPYC).", "Together these used 38 vCPU-minutes."]}}